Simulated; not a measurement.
{"formula": "NbB2", "space_group": "P6/mmm", "property": "relaxed structure and ground state", "method": {"name": "BLYP", "program": "dft", "in_general": "The crystal is relaxed with density functional theory in a plane-wave PAW code, using BLYP, a GGA functional, with spin. DFT starts from a learned potential's guess (PET-MAD or PET-OMat) where that lies near the starting structure, and from the starting structure too where the guess goes far. A few collinear magnetic orders are tried wherever a moment survives, and the relaxation keeps the starting symmetry unless such an order lowers it. All this is at 0 K, for perfectly ordered crystals, without zero-point energy, spin–orbit coupling, a Hubbard U or long-range dispersion forces."}, "structure": {"cell": {"a": 3.114, "c": 3.425}, "sites": [["Nb", "1a", 0, 0, 0], ["B", "2d", "1/3", "2/3", 0.5]], "relaxed_in": "BLYP", "starting_structure": "a calculated one from the Materials Project", "before_relaxation": {"space_group": "P6/mmm", "cell": {"a": 3.111, "c": 3.345}, "sites": [["Nb", "1a", 0, 0, 0], ["B", "2d", "1/3", "2/3", 0.5]]}}, "values": {"volume_Å3_per_atom": 9.59, "density_g_per_cm3": 6.61, "formation_energy_eV_per_atom": -0.574, "band_gap_eV": 0.0, "magnetic_order": "none"}, "notes_on_the_results": {"notes": ["Relaxed NbB₂: space group P6/mmm, 3 atoms in the primitive cell, 9.59 Å³ per atom, 6.61 g/cm³", "Neighbours: Nb has 12 B at 2.48 Å and 8 Nb (6 at 3.11 and 2 at 3.43 Å). B has 3 B at 1.80 Å and 6 Nb at 2.48 Å.", "Formation energy: −0.574 eV per atom, from bcc Nb (space group Im-3m) and α-rhombohedral B (space group R-3m).", "Magnetism: no moments. No lower state came from starting with parallel spins.", "Band gap (BLYP): none, so it is a metal. The density of states at the Fermi level, averaged over about 0.1 eV, is 0.38 per eV per atom."]}, "run_times": {"this_calculation": ["BLYP single point, 4 runs (3 atoms): from 2 s (448 k-points, spin-polarised) to 3 s (1,210 k-points, spin-polarised, light settings) on 4 vCPUs (AMD EPYC), summing to 9 s.", "BLYP relaxation, 2 runs (3 atoms): 3 s (1,584 k-points, 7 steps) and 6 s (8,379 k-points, 6 steps) on 4 vCPUs (AMD EPYC).", "BLYP single point with band energies (3 atoms, 2,028 k-points, bands at 500 k-points): 3 s on 4 vCPUs (AMD EPYC).", "Together these used 84 vCPU-seconds."]}}